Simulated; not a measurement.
{"formula": "Mg2Co2Ga", "space_group": "P4/mbm", "property": "Bader charges", "method": {"name": "r²SCAN, with Bader's analysis of the density", "program": "our DFT code", "known_error": "In our tests on over 100 crystals, our DFT code's and VASP's mean charges of an element differed by 0.01 e in the median, and by about 0.3 e at most, in perchlorates, where our DFT code's match a calculation with all the electrons."}, "notes": ["A Bader charge is not an oxidation state: in a salt it's usually smaller, and in an alloy it also counts how the atoms share the space.", "Our own script averages the atoms' charges, and gives any maximum of the density on a bond between two like atoms of a non-metal or metalloid to those atoms.", "Electrons between the atoms, as in an electride, count as an atom's unless the density has a maximum there.", "The remaining notes are on the crystal's structure and ground state.", "r²SCAN puts the magnetic metals Cr, Fe and Co too low in energy beside many of their compounds, so one that has been made can seem unstable, most of all where that element is among its competing phases.", "r²SCAN can give a metal moments that are too large, or that the real one lacks, and can choose the wrong order."], "structure": {"cell": {"a": 6.017, "c": 4.173}, "sites": [["Mg", "4g", 0.1702, 0.6702, 0], ["Co", "4h", 0.3698, 0.8698, 0.5], ["Ga", "2b", 0, 0, 0.5]], "relaxed_in": "r²SCAN", "starting_structure": "a calculated one from the Open Quantum Materials Database"}, "values": {"mean_charges_e": {"Mg": 1.54, "Co": -1.26, "Ga": -0.56}, "mean_basin_volumes_Å3": {"Mg": 6.2, "Co": 21.4, "Ga": 20.4}}, "ground_state": {"method": "r²SCAN", "program": "our DFT code", "energy_above_hull_meV_per_atom": 77, "magnetic_order": "antiferromagnetic"}, "run_times": {"this_property": ["Our DFT code, r²SCAN single point with Bader charges (20 atoms, 294 k-points, spin-polarised): 30 s on 16 vCPUs (AMD EPYC)."]}}